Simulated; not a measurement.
{"formula": "Gd2YMg3AuGa2", "space_group": "Amm2", "property": "Mössbauer parameters", "of": {"nucleus": "155Gd"}, "method": {"name": "r²SCAN", "program": "dft", "known_error": "In our tests its isomer shifts missed 17 measured ones by 0.02 mm/s on average, of a range of 0.7."}, "notes": ["The parameters are for atoms at rest. Velocities are for the γ ray of 86.5 keV. The coupling is eQVzz, for the ground level's tabulated quadrupole moment Q of +1270 mb (Stone, IAEA, INDC(NDS)-0833, 2021).", "The isomer shift is against a source in SmPd₃, from the density at the nucleus by a straight line that is fitted to the measured shifts of 17 sites. Thirteen of those sites are in closely related silicides, and none is in an oxide. In our tests on three metals, Vzz was 0.4 to 1.6 times the measured one.", "Spin–orbit coupling is left out, which can move the gradients at and beside Gd and Au. In our tests it moved some heavy elements' by next to nothing, and Bi's in Bi₂Se₃ by over half.", "The gradients are those of the magnetic state, whose order, uneven filling of the orbitals or slight distortion can give a site a gradient or an asymmetry that the structure's symmetry forbids.", "Where the asymmetry is near 1, the signs and Vzz's axis say little.", "The remaining notes are on the crystal's structure and ground state.", "r²SCAN can choose the wrong magnetic order in a metal."], "values": {"sites": {"Gd": {"isomer_shift_mm_per_s": 0.38, "quadrupole_coupling_mm_per_s": -3.91, "Vzz_1e21_V_per_m2": -8.89, "asymmetry": 0.82, "Vzz_axis": "at 89° to its shortest bond (to Au)"}}}, "structure": {"cell": {"a": 4.372, "b": 12.725, "c": 7.379}, "sites": [["Gd", "4d", 0, 0.2092, 0], ["Y", "2a", 0, 0, 0.3742], ["Mg", "2b", 0.5, 0, 0.0334], ["Mg", "4e", 0.5, 0.1213, 0.6691], ["Au", "2a", 0, 0, 0.7882], ["Ga", "4e", 0.5, 0.1657, 0.2913]], "relaxed_in": "r²SCAN", "starting_structure": "a calculated one from the Open Quantum Materials Database"}, "ground_state": {"method": "r²SCAN", "program": "dft", "energy_above_hull_meV_per_atom": 0, "magnetic_order": "antiferromagnetic"}, "notes_on_the_results": {"notes": ["No hyperfine field is given, since in our tests at Eu and Gd its contact part was 3 to 8 times the whole measured field."]}, "run_times": {"this_property": ["r²SCAN single point with electric field gradients, 2 runs (18 atoms, spin-polarised): 1.7 min (240 k-points) and 4.2 min (576 k-points) on 16 vCPUs (Intel Xeon)."]}}